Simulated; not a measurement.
{"formula": "Ba5MgZn4", "space_group": "P4/mmm", "property": "Bader charges", "method": {"name": "r²SCAN, with Bader's analysis of the density", "program": "our DFT code", "known_error": "In our tests on over 100 crystals, our DFT code's and VASP's mean charges of an element differed by 0.01 e in the median, and by about 0.3 e at most, in perchlorates, where our DFT code's match a calculation with all the electrons."}, "notes": ["Sites are numbered by element in the order of the structure's list, and are given only where an element's atoms differ by 0.05 e or more.", "A Bader charge is not an oxidation state: in a salt it's usually smaller, and in an alloy it also counts how the atoms share the space.", "Our own script averages the atoms' charges, and gives any maximum of the density on a bond between two like atoms of a non-metal or metalloid to those atoms.", "Electrons between the atoms, as in an electride, count as an atom's unless the density has a maximum there."], "values": {"mean_charges_e": {"Ba": 1.01, "Mg": -0.75, "Zn": -1.08}, "charges_of_unlike_sites_e": {"Ba1": 1.05, "Ba2": 1.05, "Ba3": 0.96, "Zn1": -1.05, "Zn2": -1.1}, "mean_basin_volumes_Å3": {"Ba": 32.3, "Mg": 43.5, "Zn": 37.2}}, "structure": {"cell": {"a": 4.106, "c": 20.998}, "sites": [["Ba", "1a", 0, 0, 0], ["Ba", "2g", 0, 0, 0.1938], ["Ba", "2g", 0, 0, 0.3852], ["Mg", "1d", 0.5, 0.5, 0.5], ["Zn", "2h", 0.5, 0.5, 0.0961], ["Zn", "2h", 0.5, 0.5, 0.2921]], "relaxed_in": "r²SCAN", "starting_structure": "a calculated one from the Alexandria database"}, "ground_state": {"method": "r²SCAN", "program": "our DFT code", "energy_above_hull_meV_per_atom": 34, "magnetic_order": "none"}, "run_times": {"this_property": ["Our DFT code, r²SCAN single point with Bader charges (10 atoms, 288 k-points): 28 s on 4 vCPUs (AMD EPYC)."]}}